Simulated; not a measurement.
{"subject": "A step of wet etching: the Si–H bond of Si(OH)₃–H, attacked in water by peracetic acid with HF, as an oxidant, with 3 further water molecules", "context": "The molecule can be a dissolved product of etching. The etchant is met in mixtures of HF, H₂O₂ and acetic acid. Clusters and etchants are crossed systematically, so this needn't be a workable etch, and one step's rate isn't a film's etch rate.", "cluster_smiles": "O[Si:1](O)(O)[H:2]", "etchant_smiles": "[OH:3][O:4]C(C)=O.F", "numbered_atoms": "1 is the centre, 2 leaves it, and 3 or an atom like it attacks, and parts from 4. Protons on N, O, S and halogens are free to move, so the names are of the starting forms.", "total_charge": 0, "method": {"search": "A learned potential (OrbMol-v2), with a correction for the solvent that we fitted to DFT, searched at random for the complexes, intermediates and saddles, with protons passing directly or by way of the other molecules. It kept only paths on which the named etchant breaks the named bond, though a water may bind the centre too, and which leave the cluster's other bonds whole. So an attack by another of the molecules, on another bond or on a capping group may be faster. Most of that search ran on a quicker network that we taught to copy the potential, which then refined the lowest. All structures are closed shells, so no path by way of radicals, or of the solid's own electrons and holes, was searched.", "structures_and_vibrations": "B3LYP-D4 in PySCF, in a C-PCM continuum of water with SMD's radii (but at least 2 Å for metals), then converged the lowest candidates, followed each saddle downhill to both its ends by relaxations in short steps, and gave the vibrations, by differences of its forces. Its basis is def2-SVP on H to F, and def2-TZVP on heavier atoms without the main groups' f functions, with diffuse functions on N, chalcogens and halogens. Every structure, vibration and energy here is from DFT or beyond. ", "energies": "Final energies are single points by PySCF, in the def2-TZVPD basis with density fitting, in SMD's continuum of water at 25 °C, with SMD18's radii for Br and I and at least 2 Å for each metal. Elements past Kr have def2's scalar-relativistic core potentials, and there is no other relativity, no spin–orbit coupling and no counterpoise correction. The second continuum is C-PCM, with 1.2 times the van der Waals radii (1.32 Å for H, and at least 2.4 Å for metals) and no surface tensions. The values in a vacuum are on the same structures. There most ions with two or more negative charges don't bind their last electrons, which only the basis holds in. CCSD(T) is a composite estimate of its basis limit in a vacuum, with ωB97M-V's solvation energy added: Hartree–Fock in quadruple zeta, MP2's correlation extrapolated from triple and quadruple zeta (both by PySCF), and Psi4's DLPNO-CCSD(T) less its local MP2 in triple zeta, with its normal cut-offs, but for a tight one on pairs and looser ones on triples. The bases are jun-cc-pV(n+d)Z for H, B to F and Al to Cl, cc-pwCVnZ for the d block, and aug-cc-pwCVnZ less its highest diffuse shell for the heavier p block, with core potentials from Cu on. The d block's outer cores and the heavier p block's d shells are correlated, and other cores are frozen. On 14 small reactions of ours, the local approximation was 0.014 eV (0.6% of their mean size) from canonical CCSD(T) on average, and at most 0.04 eV (3%), and bound every complex a little too weakly.", "charges_and_bond_orders": "Charges, Wiberg's bond orders (both in intrinsic atomic orbitals) and frontier levels are ωB97M-V's in SMD. Atoms are numbered by their lines in that point's own structure, and angles are in degrees.", "free_energies": "A free energy adds to each method's energy the zero-point and thermal terms of a rigid rotor and harmonic oscillator, with Grimme's free-rotor entropy for soft modes, at 1 mol/L. Each state is the lowest arrangement that was found for it, with no symmetry number or entropy of conformers, so values are for one bond. Changes of conformer and of hydrogen bonds, the moves of protons away from an intermediate's centre or within the reactants' and products' complexes, and a metal's uptake of water are all taken to be fast.", "barriers_and_rates": "The barrier is the largest rise in free energy along the path, from the separate reactants, their complex, or any intermediate that is reached before that rise's top. B3LYP-D4, with estimated thermal terms, judges which minima off the path are so reached. But where such a minimum seemed deep enough to raise the barrier, and its way in lay within about 30 kJ/mol of that top, ωB97M-V at 25 °C settles it for all methods. Every method's barrier is along the path that is lowest by ωB97M-V, which needn't be its own lowest. Rates are Eyring's, with no tunnelling or recrossing. The continuum is that of pure water at 25 °C at every temperature, which is a rough stand-in for a hot or concentrated bath, and its own entropy is counted in the energy. Bringing molecules together costs a gas's entropy here, so a barrier from the separate reactants probably grows too fast with temperature, by roughly 15 kJ/mol in 100 K, and these rates give no reliable activation energy."}, "known_errors": "These calculations missed their check against measurements, in every method. On 31 measured rates of molecules in water, ωB97M-V's barriers are 13 kJ/mol (17%) off on average, which is over a hundredfold in rate. It orders 49 of 53 clearly different pairs of molecules' rates rightly, but its differences are about as far off as the measured ones are large. Against 19 etch rates of Si, Ge and their compounds, each taken as one site's barrier, it's 27 kJ/mol (30%) off, and orders only 16 of 21 clear pairs rightly, so it doesn't predict selectivities. Its 22 activation energies are 30 kJ/mol (51%) too low on average. No molecule tested an oxidation, fluoride's attack on Si, or any bond of Si or Ge but Si–O, and nothing tested HfO₂, ZrO₂, a low-k film or any III–V compound but AlN. For Si–Si and Si–H bonds, ωB97M-V's barriers are 4 kJ/mol (5%) off on average against five etch rates of silicon, in baths with no oxidant. In our oxidations by peroxides, ωB97M-V is on average 14 kJ/mol (about 12% of the barrier) above CCSD(T) at 100 highest saddles whose O–O is over 1.7 Å, by up to 49, but on average level with it at 292 shorter ones. So a barrier with a long O–O is probably too high, and its choice between two mechanisms with unlike O–O lengths is unreliable. The products' complex is the lowest oxidised form that was found, which may lie further steps beyond the last saddle. In our own tests, three new searches in place of the one, with an earlier and less thorough way of following them up, moved 102 barriers by 4 kJ/mol (6%) on average, 13 of them by over 10, and by at most 26. Converging and vibrating the structures again in a triple-zeta basis on every atom moved 21 smaller cases' barriers by 1.2 kJ/mol (1.4%) on average, and by at most 4. The forces leave out the grid's response. Adding it, on a finer grid, moved 34 structures' free energies by 0.3 kJ/mol on average (0.4% of a typical barrier), and by at most 3.", "separate_reactants": {"about": "The zero of every level is the cluster alone at 1 mol/L, and the etchant together with its waters at 1 mol/L, each in the continuum. That leaves out the coming together of C₂H₄O₃ and HF from a dilute bath, whose free energy is +7 kJ/mol by ωB97M-V at 1 mol/L, from three waters round each.", "cluster": {"centre": "Si2", "centre's_charge": 1.71, "centre's_neighbours": [{"atoms": "Si2–H6", "group": "H, which leaves", "length_ang": 1.467, "bond_order": 0.85, "charge": -0.22}, {"atoms": "Si2–O1", "group": "OH", "length_ang": 1.639, "bond_order": 0.76, "charge": -0.92, "hydrogen_bonds_accepted": 0, "angle_from_the_leaving_atom": 106}, {"atoms": "Si2–O3", "group": "OH", "length_ang": 1.643, "bond_order": 0.76, "charge": -0.92, "hydrogen_bonds_accepted": 0, "angle_from_the_leaving_atom": 105}, {"atoms": "Si2–O4", "group": "OH", "length_ang": 1.646, "bond_order": 0.74, "charge": -0.92, "hydrogen_bonds_accepted": 0, "angle_from_the_leaving_atom": 114}], "highest_filled_eV": -11.606, "lowest_empty_eV": 0.813}, "etchant_with_its_waters": {"molecules": "C₂H₄O₃ + HF + 3 H₂O", "highest_filled_eV": -11.069}}, "mechanism": "oxidation in several steps", "lowest_path_found": [{"point": "the reactants' complex", "molecules": "C₂H₄O₃ + SiH₄O₃ + F⁻ + H₃O⁺ + 2 H₂O", "free_energy_at_25_C_kJ_per_mol": {"ωB97M-V": 16.9, "PBE0-D3(BJ)": 7.6, "r²SCAN-D4": 8.0, "LC-ωPBE-D3(BJ)": 14.1, "ωB97M-V in C-PCM": 19.0}, "energy_without_thermal_terms_by_ωB97M-V_kJ_per_mol": -41.7, "centre": "Si2", "centre's_charge": 1.69, "centre's_neighbours": [{"atoms": "Si2–H5", "group": "H, which leaves", "length_ang": 1.468, "bond_order": 0.86, "charge": -0.21}, {"atoms": "Si2–O1", "group": "OH", "length_ang": 1.666, "bond_order": 0.69, "charge": -0.88, "hydrogen_bonds_accepted": 1, "angle_from_the_leaving_atom": 112}, {"atoms": "Si2–O3", "group": "OH", "length_ang": 1.628, "bond_order": 0.79, "charge": -0.93, "hydrogen_bonds_accepted": 0, "angle_from_the_leaving_atom": 107}, {"atoms": "Si2–O4", "group": "OH", "length_ang": 1.636, "bond_order": 0.78, "charge": -0.93, "hydrogen_bonds_accepted": 0, "angle_from_the_leaving_atom": 107}]}, {"point": "saddle 1", "what": "Between the two ends of its descents, Si2–O6 forms, H22 moves from F11 to O13 and H24 moves from O6 to O12.", "unstable_mode_per_cm": "247i", "that_mode_mostly_changes": ["O6–H24", "O12–H24", "O13–H22"], "free_energy_at_25_C_kJ_per_mol": {"ωB97M-V": 68.1, "PBE0-D3(BJ)": 61.8, "r²SCAN-D4": 53.4, "LC-ωPBE-D3(BJ)": 66.1, "ωB97M-V in C-PCM": 68.5}, "energy_without_thermal_terms_by_ωB97M-V_kJ_per_mol": 11.1, "centre": "Si2", "centre's_charge": 1.65, "centre's_neighbours": [{"atoms": "Si2–H5", "group": "H, which leaves", "length_ang": 1.47, "bond_order": 0.83, "charge": -0.23}, {"atoms": "Si2–O1", "group": "OH", "length_ang": 1.672, "bond_order": 0.7, "charge": -0.9, "hydrogen_bonds_accepted": 1, "angle_from_the_leaving_atom": 117}, {"atoms": "Si2–O3", "group": "OH", "length_ang": 1.674, "bond_order": 0.68, "charge": -0.87, "hydrogen_bonds_accepted": 1, "angle_from_the_leaving_atom": 119}, {"atoms": "Si2–O4", "group": "OH", "length_ang": 1.689, "bond_order": 0.66, "charge": -0.95, "hydrogen_bonds_accepted": 0, "angle_from_the_leaving_atom": 103}, {"atoms": "Si2–O6", "group": "O(O)", "length_ang": 2.172, "bond_order": 0.26, "charge": -0.46, "hydrogen_bonds_accepted": 1, "angle_from_the_leaving_atom": 81}], "other_changing_bonds": [{"atoms": "O6–H24", "length_ang": 1.303, "bond_order": 0.34}, {"atoms": "F11–H22", "length_ang": 1.144, "bond_order": 0.41}, {"atoms": "O12–H24", "length_ang": 1.129, "bond_order": 0.5}, {"atoms": "O13–H22", "length_ang": 1.209, "bond_order": 0.42}]}, {"point": "intermediate 1", "what": "an adduct", "molecules": "SiC₂H₇O₆⁻ + HF + H₃O⁺ + 2 H₂O", "free_energy_at_25_C_kJ_per_mol": {"ωB97M-V": 63.2, "PBE0-D3(BJ)": 54.7, "r²SCAN-D4": 47.0, "LC-ωPBE-D3(BJ)": 63.4, "ωB97M-V in C-PCM": 63.1}, "energy_without_thermal_terms_by_ωB97M-V_kJ_per_mol": -3.3, "centre": "Si2", "centre's_charge": 1.64, "centre's_neighbours": [{"atoms": "Si2–H5", "group": "H, which leaves", "length_ang": 1.487, "bond_order": 0.79, "charge": -0.24}, {"atoms": "Si2–O1", "group": "OH", "length_ang": 1.702, "bond_order": 0.63, "charge": -0.83, "hydrogen_bonds_accepted": 1, "angle_from_the_leaving_atom": 117}, {"atoms": "Si2–O3", "group": "OH", "length_ang": 1.694, "bond_order": 0.66, "charge": -0.85, "hydrogen_bonds_accepted": 1, "angle_from_the_leaving_atom": 128}, {"atoms": "Si2–O4", "group": "OH", "length_ang": 1.732, "bond_order": 0.59, "charge": -0.9, "hydrogen_bonds_accepted": 1, "angle_from_the_leaving_atom": 95}, {"atoms": "Si2–O6", "group": "O(O)", "length_ang": 1.856, "bond_order": 0.49, "charge": -0.55, "hydrogen_bonds_accepted": 0, "angle_from_the_leaving_atom": 79}]}, {"point": "saddle 2", "what": "Between the two ends of its descents, H5–O6 forms, Si2–H5 breaks and O6–O7 breaks.", "unstable_mode_per_cm": "585i", "that_mode_mostly_changes": ["H5–O6", "O6–O7"], "free_energy_at_25_C_kJ_per_mol": {"ωB97M-V": 103.3, "PBE0-D3(BJ)": 80.2, "r²SCAN-D4": 47.5, "LC-ωPBE-D3(BJ)": 119.0, "ωB97M-V in C-PCM": 108.2}, "energy_without_thermal_terms_by_ωB97M-V_kJ_per_mol": 40.2, "centre": "Si2", "centre's_charge": 1.72, "centre's_neighbours": [{"atoms": "Si2–H5", "group": "H, which leaves", "length_ang": 1.578, "bond_order": 0.55, "charge": -0.19}, {"atoms": "Si2–O1", "group": "OH", "length_ang": 1.664, "bond_order": 0.72, "charge": -0.92, "hydrogen_bonds_accepted": 0, "angle_from_the_leaving_atom": 97}, {"atoms": "Si2–O3", "group": "OH", "length_ang": 1.726, "bond_order": 0.58, "charge": -0.83, "hydrogen_bonds_accepted": 1, "angle_from_the_leaving_atom": 163}, {"atoms": "Si2–O4", "group": "OH", "length_ang": 1.69, "bond_order": 0.64, "charge": -0.87, "hydrogen_bonds_accepted": 1, "angle_from_the_leaving_atom": 91}, {"atoms": "Si2–O6", "group": "O(O)", "length_ang": 1.701, "bond_order": 0.66, "charge": -0.55, "hydrogen_bonds_accepted": 0, "angle_from_the_leaving_atom": 65}], "other_changing_bonds": [{"atoms": "H5–O6", "length_ang": 1.758, "bond_order": 0.2}, {"atoms": "O6–O7", "length_ang": 1.674, "bond_order": 0.67}]}, {"point": "the products' complex", "molecules": "SiH₃O₃F + C₂H₄O₂ + 4 H₂O", "free_energy_at_25_C_kJ_per_mol": {"ωB97M-V": -458.1, "PBE0-D3(BJ)": -458.4, "r²SCAN-D4": -455.7, "LC-ωPBE-D3(BJ)": -458.7, "ωB97M-V in C-PCM": -462.5}, "energy_without_thermal_terms_by_ωB97M-V_kJ_per_mol": -520.3, "centre": "Si2", "centre's_charge": 2.0, "centre's_neighbours": [{"atoms": "Si2–H5", "group": "H(O), which leaves", "length_ang": 4.245, "bond_order": 0, "charge": 0.41}, {"atoms": "Si2–O1", "group": "OH", "length_ang": 1.622, "bond_order": 0.77, "charge": -0.91, "hydrogen_bonds_accepted": 1}, {"atoms": "Si2–O3", "group": "OH", "length_ang": 1.626, "bond_order": 0.76, "charge": -0.91, "hydrogen_bonds_accepted": 1}, {"atoms": "Si2–O4", "group": "OH", "length_ang": 1.617, "bond_order": 0.79, "charge": -0.92, "hydrogen_bonds_accepted": 1}, {"atoms": "Si2–F11", "group": "F", "length_ang": 1.612, "bond_order": 0.62, "charge": -0.59, "hydrogen_bonds_accepted": 0}], "imaginary_modes_counted_as_real_per_cm": ["8i"]}], "barrier": {"at_25_C_kJ_per_mol": {"ωB97M-V": 103.3, "PBE0-D3(BJ)": 80.2, "r²SCAN-D4": 53.4, "LC-ωPBE-D3(BJ)": 119.0, "ωB97M-V in C-PCM": 108.2}, "range_over_the_methods_kJ_per_mol": 65.6, "that_range_as_percent_of_ωB97M-V's_barrier": 64, "by_ωB97M-V_it_runs": "from the separate reactants to saddle 2", "its_parts_by_ωB97M-V_kJ_per_mol": {"energy_in_a_vacuum": 10.1, "the_continuum": 30.0, "zero_point_energy": 7.4, "thermal_enthalpy": -4.1, "minus_T_times_entropy": 59.8}, "the_same_rise_by_the_structures'_B3LYP-D4_kJ_per_mol": 78.4}, "rates": [{"celsius": 25, "barrier_by_ωB97M-V_kJ_per_mol": 103.3, "log10_of_the_rate_per_second_with_1_mol_per_L_of_etchant_with_its_parts_together": {"ωB97M-V": -5.3, "PBE0-D3(BJ)": -1.3, "r²SCAN-D4": 3.4, "LC-ωPBE-D3(BJ)": -8.1, "ωB97M-V in C-PCM": -6.2}}, {"celsius": 80, "barrier_by_ωB97M-V_kJ_per_mol": 114.5, "log10_of_the_rate_per_second_with_1_mol_per_L_of_etchant_with_its_parts_together": {"ωB97M-V": -4.1, "PBE0-D3(BJ)": -0.7, "r²SCAN-D4": 3.3, "LC-ωPBE-D3(BJ)": -6.4, "ωB97M-V in C-PCM": -4.8}}], "another_path": {"mechanism": "oxidation in several steps", "points": ["the reactants' complex", "saddle 1", "intermediate 1", {"point": "saddle 3", "what": "Between the two ends of its descents, H17 moves from O13 to O4 and H22 moves from O14 to F11.", "unstable_mode_per_cm": "354i", "that_mode_mostly_changes": ["O4–H17", "O13–H17"], "free_energy_at_25_C_kJ_per_mol": {"ωB97M-V": 67.4, "PBE0-D3(BJ)": 56.6, "r²SCAN-D4": 46.0, "LC-ωPBE-D3(BJ)": 63.4, "ωB97M-V in C-PCM": 71.8}, "energy_without_thermal_terms_by_ωB97M-V_kJ_per_mol": 6.6, "centre": "Si2", "centre's_charge": 1.64, "centre's_neighbours": [{"atoms": "Si2–H5", "group": "H, which leaves", "length_ang": 1.483, "bond_order": 0.79, "charge": -0.25}, {"atoms": "Si2–O1", "group": "OH", "length_ang": 1.66, "bond_order": 0.74, "charge": -0.92, "hydrogen_bonds_accepted": 0, "angle_from_the_leaving_atom": 121}, {"atoms": "Si2–O3", "group": "OH", "length_ang": 1.69, "bond_order": 0.66, "charge": -0.87, "hydrogen_bonds_accepted": 1, "angle_from_the_leaving_atom": 120}, {"atoms": "Si2–O4", "group": "OH", "length_ang": 1.803, "bond_order": 0.49, "charge": -0.82, "hydrogen_bonds_accepted": 1, "angle_from_the_leaving_atom": 93}, {"atoms": "Si2–O6", "group": "O(O)", "length_ang": 1.848, "bond_order": 0.48, "charge": -0.52, "hydrogen_bonds_accepted": 1, "angle_from_the_leaving_atom": 80}], "other_changing_bonds": [{"atoms": "O4–H17", "length_ang": 1.3, "bond_order": 0.34}, {"atoms": "F11–H22", "length_ang": 1.308, "bond_order": 0.27}, {"atoms": "O13–H17", "length_ang": 1.136, "bond_order": 0.49}, {"atoms": "O14–H22", "length_ang": 1.084, "bond_order": 0.56}]}, {"point": "intermediate 2", "what": "an adduct", "molecules": "SiC₂H₈O₆ + HF + 3 H₂O", "free_energy_at_25_C_kJ_per_mol": {"ωB97M-V": 45.2, "PBE0-D3(BJ)": 42.5, "r²SCAN-D4": 38.0, "LC-ωPBE-D3(BJ)": 46.9, "ωB97M-V in C-PCM": 42.5}, "energy_without_thermal_terms_by_ωB97M-V_kJ_per_mol": -16.1, "centre": "Si2", "centre's_charge": 1.63, "centre's_neighbours": [{"atoms": "Si2–H5", "group": "H, which leaves", "length_ang": 1.476, "bond_order": 0.81, "charge": -0.23}, {"atoms": "Si2–O1", "group": "OH", "length_ang": 1.687, "bond_order": 0.66, "charge": -0.84, "hydrogen_bonds_accepted": 1, "angle_from_the_leaving_atom": 119}, {"atoms": "Si2–O3", "group": "OH", "length_ang": 1.669, "bond_order": 0.71, "charge": -0.88, "hydrogen_bonds_accepted": 1, "angle_from_the_leaving_atom": 126}, {"atoms": "Si2–O4", "group": "OH₂", "length_ang": 1.842, "bond_order": 0.44, "charge": -0.72, "hydrogen_bonds_accepted": 0, "angle_from_the_leaving_atom": 88}, {"atoms": "Si2–O6", "group": "O(O)", "length_ang": 1.808, "bond_order": 0.53, "charge": -0.54, "hydrogen_bonds_accepted": 0, "angle_from_the_leaving_atom": 83}]}, {"point": "saddle 4", "what": "Between the two ends of its descents, H5–O6 forms, Si2–H5 breaks, O6–O7 breaks and H18 moves from O1 to O7.", "unstable_mode_per_cm": "599i", "that_mode_mostly_changes": ["H5–O6", "O6–O7"], "free_energy_at_25_C_kJ_per_mol": {"ωB97M-V": 105.0, "PBE0-D3(BJ)": 80.5, "r²SCAN-D4": 48.0, "LC-ωPBE-D3(BJ)": 118.6, "ωB97M-V in C-PCM": 112.0}, "energy_without_thermal_terms_by_ωB97M-V_kJ_per_mol": 47.7, "centre": "Si2", "centre's_charge": 1.72, "centre's_neighbours": [{"atoms": "Si2–H5", "group": "H, which leaves", "length_ang": 1.579, "bond_order": 0.54, "charge": -0.18}, {"atoms": "Si2–O1", "group": "OH", "length_ang": 1.737, "bond_order": 0.56, "charge": -0.81, "hydrogen_bonds_accepted": 1, "angle_from_the_leaving_atom": 162}, {"atoms": "Si2–O3", "group": "OH", "length_ang": 1.665, "bond_order": 0.71, "charge": -0.92, "hydrogen_bonds_accepted": 0, "angle_from_the_leaving_atom": 98}, {"atoms": "Si2–O4", "group": "OH", "length_ang": 1.679, "bond_order": 0.66, "charge": -0.89, "hydrogen_bonds_accepted": 1, "angle_from_the_leaving_atom": 92}, {"atoms": "Si2–O6", "group": "O(O)", "length_ang": 1.699, "bond_order": 0.66, "charge": -0.55, "hydrogen_bonds_accepted": 0, "angle_from_the_leaving_atom": 64}], "other_changing_bonds": [{"atoms": "H5–O6", "length_ang": 1.75, "bond_order": 0.21}, {"atoms": "O6–O7", "length_ang": 1.683, "bond_order": 0.66}]}, "the products' complex"], "barrier_at_25_C_kJ_per_mol": {"ωB97M-V": 105.0, "PBE0-D3(BJ)": 80.5, "r²SCAN-D4": 53.4, "LC-ωPBE-D3(BJ)": 118.6, "ωB97M-V in C-PCM": 112.0}}, "net_reaction": {"about": "That bond's reaction with the neutral reagent, between separate molecules in the continuum with no explicit water, each at 1 mol/L but for water, which is pure. The path's own products may differ from these, as by taking up water. Against eight measured equilibria, ωB97M-V's net reactions are 28 kJ/mol (109%) too favourable for the four in which HF replaces a borate's OH, and 6 (47%) off on average for the rest.", "smiles": "CC(=O)OO + O[SiH](O)O >> CC(=O)O + O[Si](O)(O)O", "free_energy_at_25_C_kJ_per_mol": {"ωB97M-V": -449.2, "PBE0-D3(BJ)": -441.1, "r²SCAN-D4": -438.6, "LC-ωPBE-D3(BJ)": -451.0, "CCSD(T)": -458.6, "ωB97M-V in C-PCM": -444.7}, "energy_without_thermal_terms_by_ωB97M-V_kJ_per_mol": -458.7}, "other_saddles_or_held_points": {"about": "These are the structures' own B3LYP-D4 energies, with no thermal terms, above the reactants' complex. None is on the paths above.", "list": [{"between": ["the reactants' complex", "the products' complex"], "is_a_saddle": true, "energy_kJ_per_mol": 94.7, "changing_bonds_ang": ["Si–H 1.59", "Si–O 2.81", "H–O 1.39", "O–O 1.78", "F–H 1.37", "O–H 1.06"]}]}, "starts_in_the_search": 7536, "series": ["Si–H, with OH or SiH₃ on the centre, in which what changes is the number of SiH₃ groups on the centre", "Si–H, with OH or GeH₃ on the centre, in which what changes is the number of GeH₃ groups on the centre", "Si–H, with H or OH on the centre, in which what changes is the number of OH groups on the centre", "Si–H, with OH or F on the centre, in which what changes is the number of F groups on the centre", "Si(OH)₃–H with each etchant"], "structures_ang": {"the separate cluster": ["O 0.189 -1.413 -0.868", "Si 0.120 0.157 -0.403", "O 1.232 0.567 0.734", "O -1.411 0.406 0.147", "H -0.138 -2.109 -0.278", "H 0.459 0.957 -1.584", "H 1.162 0.207 1.633", "H -1.613 1.229 0.619"], "the reactants' complex": ["O -0.610 -0.257 2.137", "Si -0.586 -1.901 1.866", "O 0.983 -2.334 1.887", "O -1.380 -2.238 0.477", "H -1.256 -2.649 2.938", "O 0.022 2.024 -2.190", "O -1.319 1.947 -1.699", "C -1.672 0.713 -1.304", "C -3.077 0.684 -0.795", "O -0.917 -0.244 -1.350", "F 1.216 2.830 -0.111", "O 1.726 -0.695 -2.125", "O 1.599 1.167 1.503", "O 2.718 -0.921 0.350", "H -1.437 0.227 1.984", "H 1.645 -1.873 1.309", "H -1.263 -1.615 -0.277", "H 0.519 2.356 -1.369", "H -3.592 1.639 -0.953", "H -3.039 0.455 0.281", "H -3.614 -0.133 -1.297", "H 2.136 0.433 1.076", "H 2.142 0.028 -2.620", "H 0.814 -0.381 -1.937", "H 0.744 0.729 1.764", "H 1.396 1.985 0.705", "H 3.668 -1.109 0.354", "H 2.433 -0.865 -0.605"], "saddle 1": ["O -0.595 -0.788 2.355", "Si 0.620 -1.391 1.376", "O 0.151 -2.122 -0.056", "O 0.923 -2.828 2.210", "H 1.915 -0.698 1.431", "O 0.161 0.307 0.101", "O 0.855 1.507 0.412", "C 1.651 1.913 -0.591", "C 2.392 3.162 -0.227", "O 1.745 1.327 -1.657", "F -1.753 -0.328 -2.996", "O -2.124 0.646 -0.636", "O 0.447 -0.952 -2.444", "O -3.139 -1.120 1.034", "H -0.788 0.152 2.216", "H 0.084 -3.088 -0.012", "H 1.155 -2.738 3.145", "H 0.349 -1.465 -1.592", "H 3.469 2.935 -0.231", "H 2.097 3.544 0.757", "H 2.202 3.920 -1.002", "H -0.677 -0.637 -2.760", "H -2.112 0.277 -1.569", "H -1.054 0.573 -0.283", "H -2.623 -0.009 -0.052", "H 0.903 -0.118 -2.153", "H -2.370 -1.157 1.642", "H -3.883 -0.824 1.581"], "intermediate 1": ["O 1.141 -1.127 -0.645", "Si 0.188 -1.687 0.650", "O -0.948 -0.562 1.212", "O -1.012 -2.398 -0.376", "H 0.586 -2.974 1.279", "O 1.440 -1.114 1.895", "O 1.542 0.316 2.152", "C 2.475 0.949 1.424", "C 2.651 2.366 1.878", "O 3.092 0.418 0.515", "F 0.361 -0.314 -2.766", "O -2.547 0.713 -0.362", "O -3.197 -1.434 -1.550", "O -1.072 1.895 -2.092", "H -2.410 -1.891 -1.135", "H -0.619 0.045 1.892", "H -0.733 -3.238 -0.769", "H 1.971 -0.675 -0.372", "H 3.623 2.436 2.393", "H 2.683 3.020 0.995", "H 1.855 2.681 2.563", "H 0.687 -0.681 -1.864", "H -1.910 0.263 0.297", "H -1.963 1.236 -1.028", "H -3.981 -1.877 -1.191", "H -2.938 -0.089 -0.884", "H -0.475 2.558 -1.710", "H -0.490 1.165 -2.402"], "saddle 2": ["O 3.607 -0.146 0.906", "Si 1.955 0.031 0.805", "O 1.669 -1.530 0.126", "O 1.097 -0.312 2.221", "H 1.900 1.578 1.110", "O 1.276 0.990 -0.424", "O 0.811 0.229 -1.841", "C -0.475 0.299 -2.042", "C -0.919 -0.460 -3.268", "O -1.278 0.888 -1.311", "F -0.432 -2.718 0.245", "O -1.156 2.644 0.771", "O -1.315 0.674 2.381", "O -2.408 -0.858 0.660", "H -0.367 0.316 2.415", "H 2.074 -1.701 -0.738", "H 1.015 -1.250 2.461", "H 4.094 0.649 1.169", "H -1.405 -1.387 -2.922", "H -0.079 -0.720 -3.924", "H -1.664 0.138 -3.811", "H 0.450 -2.211 0.187", "H -1.058 2.078 -0.035", "H -0.306 3.102 0.866", "H -1.253 1.541 1.820", "H -1.813 0.014 1.754", "H -2.253 -0.285 -0.118", "H -1.767 -1.593 0.537"], "the products' complex": ["O -0.136 1.741 0.105", "Si 1.038 0.718 0.561", "O 1.059 -0.515 -0.499", "O 0.921 0.277 2.112", "H 3.208 -1.815 3.185", "O 2.353 -2.044 2.790", "O -1.180 1.360 -2.301", "C -1.118 0.359 -3.017", "C -1.889 0.214 -4.294", "O -0.365 -0.685 -2.728", "F 2.461 1.470 0.475", "O -2.338 2.195 1.760", "O 2.374 -2.675 0.134", "O -1.420 0.111 3.260", "H -0.520 1.614 -0.810", "H 1.586 -1.358 -0.304", "H 0.018 0.160 2.550", "H 1.890 -1.186 2.668", "H -2.487 1.111 -4.488", "H -2.544 -0.669 -4.223", "H -1.189 0.037 -5.125", "H 0.153 -0.572 -1.874", "H -2.263 3.055 2.202", "H -1.564 2.148 1.155", "H 2.474 -2.538 1.111", "H 3.277 -2.682 -0.220", "H -1.918 -0.688 3.027", "H -1.878 0.855 2.790"], "saddle 3": ["O -2.006 0.221 -1.558", "Si -1.138 -0.140 -0.190", "O 0.152 -1.226 -0.311", "O -2.245 -1.502 0.224", "H -1.407 0.567 1.086", "O 0.041 1.272 -0.366", "O 0.994 1.222 -1.455", "C 0.602 1.889 -2.554", "C 1.710 1.961 -3.561", "O -0.512 2.364 -2.690", "F 0.243 -1.986 3.356", "O 1.783 1.529 1.743", "O -1.888 -2.652 2.340", "O 1.765 -1.064 1.759", "H -1.716 1.039 -2.004", "H -0.111 -2.156 -0.389", "H -2.069 -2.103 1.362", "H -3.190 -1.312 0.112", "H 2.088 2.996 -3.571", "H 1.301 1.735 -4.556", "H 2.533 1.278 -3.317", "H 1.098 -1.463 2.516", "H 1.117 1.578 1.012", "H 1.363 1.956 2.505", "H -2.602 -2.421 2.958", "H -0.987 -2.356 2.777", "H 1.830 -0.054 1.876", "H 1.252 -1.173 0.898"], "intermediate 2": ["O 0.946 -0.128 -0.702", "Si 0.219 -1.030 0.524", "O -1.103 -0.315 1.248", "O -0.931 -1.802 -0.689", "H 0.742 -2.380 0.815", "O 1.408 -0.532 1.792", "O 1.304 0.825 2.291", "C 2.113 1.705 1.671", "C 2.110 3.027 2.373", "O 2.754 1.432 0.671", "F 0.104 0.763 -2.818", "O -3.192 1.056 0.036", "O -2.421 -0.317 -2.185", "O 0.122 -3.620 -2.249", "H -1.546 -1.231 -1.278", "H -0.907 0.214 2.036", "H -0.518 -2.507 -1.281", "H 1.727 0.388 -0.400", "H 3.080 3.137 2.885", "H 2.024 3.826 1.624", "H 1.302 3.098 3.112", "H 0.447 0.388 -1.957", "H -4.032 0.763 0.421", "H -2.496 0.562 0.528", "H -1.722 0.217 -2.608", "H -2.813 0.269 -1.489", "H 0.992 -3.353 -2.588", "H 0.284 -4.457 -1.784"], "saddle 4": ["O 1.709 -1.420 -0.004", "Si 2.335 -0.084 0.912", "O 3.903 -0.643 0.925", "O 1.422 -0.444 2.274", "H 2.626 1.377 1.436", "O 1.922 1.173 -0.154", "O 1.338 0.752 -1.675", "C 0.049 0.942 -1.776", "C -0.510 0.480 -3.100", "O -0.658 1.420 -0.887", "F -0.529 -2.230 0.033", "O -3.232 0.761 -0.559", "O -0.994 0.719 2.764", "O -2.336 -0.799 1.233", "H -0.068 0.399 2.621", "H 4.558 -0.029 1.288", "H 1.150 -1.370 2.385", "H 2.049 -1.512 -0.908", "H -1.042 -0.468 -2.920", "H 0.275 0.314 -3.848", "H -1.237 1.221 -3.462", "H 0.452 -1.854 0.017", "H -2.340 1.092 -0.844", "H -3.604 0.306 -1.331", "H -1.007 1.631 2.431", "H -1.817 -0.161 1.871", "H -2.766 -0.206 0.497", "H -1.647 -1.366 0.780"]}, "run_times": ["search by a learned potential (OrbMol-v2) plus a model of solvation (28 atoms): 1,402 s on 32 vCPUs (Intel Xeon).", "convergence of saddles, with the descents to their ends, by B3LYP-D4 in C-PCM water, in PySCF, 5 runs (28 atoms): 334 to 1,009 s each on 8 vCPUs (AMD EPYC, Intel Xeon).", "relaxation of the lowest candidates by B3LYP-D4 in C-PCM water, in PySCF, 5 runs (28 atoms): 149 to 808 s each on 8 vCPUs (AMD EPYC).", "vibrations by B3LYP-D4 in C-PCM water, in PySCF, 9 runs (20 to 28 atoms): 291 to 1,157 s each on 16 vCPUs (AMD EPYC, Intel Xeon).", "def2-TZVPD single points in PySCF, in four functionals in SMD water, and in ωB97M-V also in C-PCM and a vacuum, 10 runs (28 atoms): 560 to 841 s each on 8 vCPUs (AMD EPYC, Intel Xeon).", "search by a learned potential (OrbMol-v2) plus a model of solvation, 4 runs (8 to 9 atoms): 22 to 279 s each on 4 vCPUs (AMD EPYC).", "relaxation of the lowest candidates by B3LYP-D4 in C-PCM water, in PySCF, 5 runs (8 to 20 atoms): 30 to 468 s each on 4 vCPUs (AMD EPYC).", "vibrations by B3LYP-D4 in C-PCM water, in PySCF, 4 runs (8 to 9 atoms): 50 to 63 s each on 4 vCPUs (AMD EPYC).", "search by a learned potential (OrbMol-v2) plus a model of solvation (20 atoms): 1,059 s on 16 vCPUs (AMD EPYC).", "def2-TZVPD single points in PySCF, in four functionals in SMD water, and in ωB97M-V also in C-PCM and a vacuum, 5 runs (8 to 20 atoms): 44 to 372 s each on 4 vCPUs (AMD EPYC, Intel Xeon)."]}